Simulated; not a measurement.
{"formula": "Sr3Pd4In2", "space_group": "C2/m", "property": "relaxed structure and formation energy", "method": {"name": "r²SCAN", "program": "dft", "known_error": "On alloys and other crystals with few anions or none in our tests, it missed measured formation enthalpies by 0.05 eV per atom and volumes by 1.5% on average. Its competing phases and elements may have used one too. Put on one zero, their energies agreed within 0.13 meV per atom in nine of ten, but about one magnetic run in fifty ended in another state."}, "notes": ["A learned potential took the relaxation's first steps, and DFT finished it. No distortion of lower symmetry was looked for, except any that an order of spins or orbitals brings, so the crystal may be unstable against one.", "The hull is built from a list of measured and predicted phases of these elements, in the same method. Most of those were relaxed by a learned potential and then loosely by DFT, which in a few left the potential's cell as it was.", "In our tests the cohesive energies of 22 transition metals missed by 0.4 eV per atom on average, and a compound carries its elements' errors in proportion.", "The states at the Fermi level are averaged over about 0.1 eV.", "A label such as Sr1 counts that element's sites, in the structure's order.", "The formation energy is relative to fcc Sr (ferromagnetic in r²SCAN, unlike the real metal; the moments lower that metal by about 8 meV per Sr atom), fcc Pd (ferromagnetic in r²SCAN, unlike the real metal; the moments lower that metal by about 10 meV per Pd atom) and tetragonal In.", "Our list of phases has no other structure of this formula, so none was compared."], "structure": {"cell": {"a": 11.066, "b": 4.574, "c": 9.047, "beta": 98.92}, "sites": [["Sr", "2a", 0, 0, 0], ["Sr", "4i", 0.3758, 0, 0.6163], ["Pd", "4i", 0.087, 0, 0.6355], ["Pd", "4i", 0.267, 0, 0.9137], ["In", "4i", 0.3197, 0, 0.2193]], "relaxed_in": "r²SCAN", "before_relaxation": {"source": "a calculated one from the Alexandria database", "space_group": "C2/m", "cell": {"a": 11.063, "b": 4.634, "c": 9.104, "beta": 98.57}, "sites": [["Sr", "2a", 0, 0, 0], ["Sr", "4i", 0.3754, 0, 0.6155], ["Pd", "4i", 0.0863, 0, 0.6356], ["Pd", "4i", 0.268, 0, 0.9137], ["In", "4i", 0.3207, 0, 0.2202]]}}, "values": {"formation_energy_eV_per_atom": -0.698, "energy_above_hull_meV_per_atom": 11, "cohesive_energy_eV_per_atom": 3.65, "band_gap_eV": 0.0, "states_at_fermi_level_per_eV_per_atom": 0.48, "unenhanced_sommerfeld_coefficient_mJ_per_K2_per_mol_of_atoms": 1.13, "density_g_per_cm3": 6.74, "volume_Å3_per_atom": 25.13, "magnetic_order": "none", "dimensions_of_bonding": 3, "is_polar": false, "nearest_neighbours_Å": {"Pd–In": 2.69, "Sr–Pd": 3.11}, "neighbours": {"Sr1": "8 Pd (2 at 3.17, 4 at 3.44 and 2 at 3.58 Å) and 6 In (2 at 3.78 and 4 at 3.79 Å)", "Sr2": "6 Pd at 3.11 to 3.30 Å, 4 In (1 at 3.47, 1 at 3.55 and 2 at 3.62 Å) and 3 Sr (1 at 3.71 and 2 at 3.95 Å)", "Pd1": "2 In at 2.76 Å, 2 Pd at 2.87 and 2.96 Å and 6 Sr at 3.23 to 3.58 Å", "Pd2": "3 In (2 at 2.69 and 1 at 2.74 Å), 3 Pd (2 at 2.83 and 1 at 2.96 Å) and 4 Sr (1 at 3.11, 1 at 3.17 and 2 at 3.44 Å)", "In": "5 Pd (2 at 2.69, 1 at 2.74 and 2 at 2.76 Å) and 7 Sr at 3.47 to 3.79 Å [distorted icosahedron]"}, "lowest_mixture_of_other_formulas": [{"formula": "Sr2Pd2In", "space_group": "C2/c", "share_of_atoms": 0.667, "formation_energy_eV_per_atom": -0.71, "structure_is_from": "the Materials Project"}, {"formula": "SrPd3In2", "space_group": "P6mm", "share_of_atoms": 0.267, "formation_energy_eV_per_atom": -0.719, "structure_is_from": "our own calculations"}, {"formula": "SrPd2", "space_group": "Fd-3m", "share_of_atoms": 0.067, "formation_energy_eV_per_atom": -0.661, "structure_is_from": "the Materials Project"}], "energy_above_that_mixture_meV_per_atom": 11}, "notes_on_the_results": {"notes": ["The relaxed crystal is itself among the listed phases, one from Alexandria.", "No lower state came from starting with parallel or opposed spins."]}, "run_times": {"relaxation_and_ground_state": ["The learned potential PET-MAD, first guess at the structure, which DFT may not use (9 atoms): 10 s on 4 vCPUs (AMD EPYC).", "r²SCAN single point, 2 runs (9 atoms): 14 s (160 k-points, light settings) and 15 s (50 k-points, spin-polarised) on 4 vCPUs (AMD EPYC).", "r²SCAN single point, 9 runs: from 11 s (9 atoms, 160 k-points, spin-polarised, light settings) to 15 s (18 atoms, 80 k-points, spin-polarised, light settings) on 16 vCPUs (AMD EPYC), summing to 2.0 min.", "r²SCAN relaxation, 2 runs (9 atoms): 17 s (200 k-points, 5 steps) and 22 s (432 k-points, 4 steps) on 16 vCPUs (AMD EPYC).", "r²SCAN single point with band energies (9 atoms, 200 k-points, bands at 264 k-points): 22 s on 16 vCPUs (AMD EPYC).", "Together these used 50 vCPU-minutes."]}}